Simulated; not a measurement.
{"formula": "Rb6SnF12", "space_group": "R-3", "property": "electric field gradients and quadrupole couplings", "method": {"name": "r²SCAN", "program": "dft", "known_error": "In our tests on 74 crystals, none a known magnet or with a U, 83 quadrupole couplings lay typically 10% from the measured ones, but small ones can be far off, and in four salts with nearly degenerate d orbitals Fe's Mössbauer splittings were mostly 1.6 to 3 times too large."}, "notes": ["The gradients are for atoms at rest. Vzz is the tensor's principal value of largest size. A coupling is the size of eQVzz/h, for the isotope's tabulated quadrupole moment Q (Stone, IAEA, INDC(NDS)-0833, 2021). A site's number counts its element's sites in the structure's order.", "Spin–orbit coupling is left out, which can move the gradients at and beside Sn. In our tests it moved some heavy elements' by next to nothing, and Bi's in Bi₂Se₃ by over half.", "The gradients are those of the magnetic state, whose order, uneven filling of the orbitals or slight distortion can give a site a gradient or an asymmetry that the structure's symmetry forbids. Where it makes a site's atoms differ, the largest is given. An NQR line leaves out the hyperfine field of that order, which would split it.", "The remaining notes are on the crystal's structure and ground state.", "r²SCAN can give a metal moments that are too large, or that the real one lacks, and can choose the wrong order."], "caution": "Some of these results are doubtful; see the notes after them.", "structure": {"cell": {"a": 11.566, "c": 10.852}, "sites": [["Rb", "18f", 0.0689, 0.4791, 0.3191], ["Sn", "3a", 0, 0, 0], ["F", "18f", 0.0416, 0.1584, 0.8984], ["F", "18f", 0.0761, 0.2568, 0.3955]], "relaxed_in": "r²SCAN", "starting_structure": "a calculated one from the Alexandria database"}, "values": {"sites": {"Rb": {"Vzz_1e21_V_per_m2": -4.23, "asymmetry": 0.68, "Vzz_axis": "at 38° to its shortest bond (to F)", "isotope": "87Rb", "quadrupole_coupling_size_MHz": 13.7, "highest_NQR_line_MHz": 7.34}, "Sn": {"Vzz_1e21_V_per_m2": 2.7, "asymmetry": 0.0}, "F1": {"Vzz_1e21_V_per_m2": 10.9, "asymmetry": 0.03}, "F2": {"Vzz_1e21_V_per_m2": 16.5, "asymmetry": 0.03}}}, "ground_state": {"method": "r²SCAN", "program": "dft", "energy_above_hull_meV_per_atom": 69, "magnetic_order": "ferromagnetic", "kind_of_order_is_decided_in_this_method": false}, "notes_on_the_results": {"notes": ["At Sn, F1 and F2, a coarser mesh of k-points may change the gradient by up to a quarter, or by 0.04 × 10²¹ V/m² where it is small.", "The remaining notes are on the crystal's structure and ground state.", "The magnetic order is undecided, since the lowest states are too close to rank with confidence.", "The ground state's Fermi level lies less than 0.1 eV above a gap of about 1.1 eV, with 1 electron between them for every 19 atoms, and less than 0.1 eV below a gap of about 4.6 eV, with 2 holes between them for every 19 atoms. The crystal's carriers and moments are those of holes in its anions' p bands. A functional without exact exchange spreads such holes too far, and so can a hybrid on the same symmetric structure. A real crystal would probably trap them, on single anions or in bonds between two, and not be a magnetic metal."]}, "run_times": {"this_property": ["r²SCAN single point with electric field gradients, 2 runs (19 atoms, spin-polarised): 25 s (250 k-points) and 2.2 min (540 k-points) on 16 vCPUs."]}}